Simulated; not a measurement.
{"formula": "YZnInSe3", "space_group": "Cmcm", "property": "infrared spectrum", "method": {"name": "r²SCAN+rVV10, from the harmonic vibrations at Γ and the Born charges, with the response to a field in r²SCAN", "program": "dft", "known_error": "In our tests of r²SCAN on 200 measured infrared and Raman lines of 41 crystals, half of the frequencies were within 1.6% and nine in ten within 7%, soft ones worst, but no intensity was compared with a measurement."}, "notes": ["By symmetry, the optical modes are 5Ag + 4B1g + B2g + 5B3g, seen in Raman spectra alone; 6B1u + 6B2u + 4B3u, seen in infrared spectra alone; and 2Au, seen in neither.", "Only a few kinds of bond are examined in naming a mode's motion, so it may also stretch others.", "The lines are at their harmonic, transverse frequencies. Stability away from Γ wasn't calculated. Intensities are areas, averaged over directions and for a mole of the formula as it's written. A relative one has the largest as 100, and is null where symmetry forbids the line. Brackets give the direction of the field that is absorbed. Only the main shares of the kinetic energy are given.", "The remaining notes are on the crystal's structure and ground state.", "The gap in r²SCAN+rVV10 is typically 20 to 30% too narrow, by our tests."], "structure": {"cell": {"a": 4.067, "b": 14.257, "c": 10.819}, "sites": [["Y", "4a", 0, 0, 0], ["Zn", "4c", 0, 0.4617, 0.25], ["In", "4c", 0, 0.7504, 0.25], ["Se", "4c", 0, 0.0675, 0.25], ["Se", "8f", 0, 0.3673, 0.0628]], "relaxed_in": "r²SCAN+rVV10", "starting_structure": "a calculated one from the Open Quantum Materials Database"}, "values": {"infrared_active_lines": 16, "strongest_line_cm-1": 149, "its_intensity_km_per_mol": 526, "total_intensity_km_per_mol": 1588, "highest_polar_longitudinal_frequency_cm-1": 244, "lines": [{"frequency_cm-1": 22, "symmetry": "B1u (∥ c)", "relative_intensity": 6, "raman_active": false, "kinetic_energy": "In 67%, Se 18%"}, {"frequency_cm-1": 26, "symmetry": "B1g", "relative_intensity": null, "raman_active": true, "kinetic_energy": "In 98%"}, {"frequency_cm-1": 30, "symmetry": "B3u (∥ a)", "relative_intensity": 16, "raman_active": false, "kinetic_energy": "In 76%, Se 16%"}, {"frequency_cm-1": 41, "symmetry": "B3g", "relative_intensity": null, "raman_active": true, "kinetic_energy": "In 96%"}, {"frequency_cm-1": 47, "symmetry": "Ag", "relative_intensity": null, "raman_active": true, "kinetic_energy": "In 61%, Zn 20%, Se 19%"}, {"frequency_cm-1": 51, "symmetry": "B1u (∥ c)", "relative_intensity": 9, "raman_active": false, "kinetic_energy": "Se 63%, Y 26%"}, {"frequency_cm-1": 60, "symmetry": "Au", "relative_intensity": null, "raman_active": false, "kinetic_energy": "Se 62%, Y 38%"}, {"frequency_cm-1": 69, "symmetry": "B2u (∥ b)", "relative_intensity": 26, "raman_active": false, "kinetic_energy": "In 74%, Se 21%"}, {"frequency_cm-1": 75, "symmetry": "B1g", "relative_intensity": null, "raman_active": true, "kinetic_energy": "Se 50%, Zn 48%"}, {"frequency_cm-1": 77, "symmetry": "Ag", "relative_intensity": null, "raman_active": true, "kinetic_energy": "Se 41%, In 38%, Zn 22%"}, {"frequency_cm-1": 81, "symmetry": "B2u (∥ b)", "relative_intensity": 0, "raman_active": false, "kinetic_energy": "Se 54%, Zn 29%, Y 15%"}, {"frequency_cm-1": 83, "symmetry": "B3g", "relative_intensity": null, "raman_active": true, "kinetic_energy": "Se 61%, Zn 37%"}, {"frequency_cm-1": 89, "symmetry": "B3u (∥ a)", "relative_intensity": 0, "raman_active": false, "kinetic_energy": "Se 47%, Zn 40%"}, {"frequency_cm-1": 112, "symmetry": "B1u (∥ c)", "relative_intensity": 5, "raman_active": false, "kinetic_energy": "Se 49%, Y 35%, Zn 15%"}, {"frequency_cm-1": 125, "symmetry": "B1g", "relative_intensity": null, "raman_active": true, "kinetic_energy": "Se 94%"}, {"frequency_cm-1": 125, "symmetry": "B2g", "relative_intensity": null, "raman_active": true, "kinetic_energy": "Se 100%"}, {"frequency_cm-1": 137, "symmetry": "B2u (∥ b)", "relative_intensity": 0, "raman_active": false, "kinetic_energy": "Y 55%, Se 26%, Zn 19%"}, {"frequency_cm-1": 139, "symmetry": "B3g", "relative_intensity": null, "raman_active": true, "kinetic_energy": "Se 97%"}, {"frequency_cm-1": 149, "symmetry": "B3u (∥ a)", "relative_intensity": 100, "raman_active": false, "kinetic_energy": "Y 58%, Se 36%"}, {"frequency_cm-1": 150, "symmetry": "Ag", "relative_intensity": null, "raman_active": true, "kinetic_energy": "Se 100%"}, {"frequency_cm-1": 151, "symmetry": "Au", "relative_intensity": null, "raman_active": false, "kinetic_energy": "Y 62%, Se 38%"}, {"frequency_cm-1": 158, "symmetry": "B1g", "relative_intensity": null, "raman_active": true, "kinetic_energy": "Se 55%, Zn 45%", "motion": "stretches Zn–Se"}, {"frequency_cm-1": 160, "symmetry": "B3u (∥ a)", "relative_intensity": 3, "raman_active": false, "kinetic_energy": "Se 55%, Zn 40%", "motion": "stretches Zn–Se"}, {"frequency_cm-1": 163, "symmetry": "B2u (∥ b)", "relative_intensity": 4, "raman_active": false, "kinetic_energy": "Se 86%"}, {"frequency_cm-1": 164, "symmetry": "B1u (∥ c)", "relative_intensity": 74, "raman_active": false, "kinetic_energy": "Y 50%, Se 31%, Zn 19%"}, {"frequency_cm-1": 166, "symmetry": "Ag", "relative_intensity": null, "raman_active": true, "kinetic_energy": "Se 89%"}, {"frequency_cm-1": 182, "symmetry": "B1u (∥ c)", "relative_intensity": 16, "raman_active": false, "kinetic_energy": "Se 57%, Y 43%"}, {"frequency_cm-1": 183, "symmetry": "B3g", "relative_intensity": null, "raman_active": true, "kinetic_energy": "Se 100%"}, {"frequency_cm-1": 201, "symmetry": "Ag", "relative_intensity": null, "raman_active": true, "kinetic_energy": "Se 52%, Zn 48%", "motion": "stretches Zn–Se"}, {"frequency_cm-1": 205, "symmetry": "B2u (∥ b)", "relative_intensity": 12, "raman_active": false, "kinetic_energy": "Y 71%, Se 29%"}, {"frequency_cm-1": 226, "symmetry": "B2u (∥ b)", "relative_intensity": 29, "raman_active": false, "kinetic_energy": "Zn 39%, Se 37%, Y 23%", "motion": "stretches Zn–Se"}, {"frequency_cm-1": 228, "symmetry": "B3g", "relative_intensity": null, "raman_active": true, "kinetic_energy": "Zn 61%, Se 38%", "motion": "stretches Zn–Se"}, {"frequency_cm-1": 234, "symmetry": "B1u (∥ c)", "relative_intensity": 1, "raman_active": false, "kinetic_energy": "Zn 48%, Se 35%, Y 17%", "motion": "stretches Zn–Se"}]}, "ground_state": {"method": "r²SCAN+rVV10", "program": "dft", "energy_above_hull_meV_per_atom": 60, "magnetic_order": "none"}, "notes_on_the_results": {"notes": ["The Born charges, as means over directions and each element's atoms, are 3.67 for Y, 1.79 for Zn, 2.48 for In and −2.65 for Se. A line's dipole needn't follow from the mean Born charges, since their principal values run from 2.46 to 4.42 for Y and from −3.09 to −1.93 for Se."]}, "run_times": {"this_property": ["r²SCAN+rVV10 finite-difference Γ-point phonons with their ground state (12 atoms, 81 k-points): 95 s on 16 vCPUs (AMD EPYC).", "r²SCAN DFPT permittivity and Born charges with their ground state (12 atoms, 81 k-points, further k-points of its own for the field's response): 38 s on 16 vCPUs (AMD EPYC).", "Together these used 35 vCPU-minutes."]}}